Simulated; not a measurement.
{"formula": "MgS", "space_group": "R3m", "property": "Raman spectrum", "method": {"name": "harmonic modes at Γ, from force constants, Born charges and Raman tensors by perturbation theory in r²SCAN, with Placzek's formula for a powder's areas at 532 nm and 300 K, off resonance", "program": "Our DFT code, with our own scripts for the modes, their symmetries and their areas", "known_error": "In our tests on 40 insulators, half of 110 measured Raman lines were met within 1.4%, and nine in ten within 7%; the line of largest area was the one that is measured strongest in 8 of 10 crystals (whose spectra we took from memory), and no efficiency was set against a measured one."}, "notes": ["Strongest means of largest area. Widths aren't calculated, and a narrow line may stand taller.", "Only a few kinds of bond are examined in naming a mode's motion, so it may also stretch others.", "Stability away from Γ wasn't calculated.", "The remaining notes are on the crystal's structure and ground state.", "The gap in r²SCAN is typically 20 to 30% too narrow, by our tests."], "caution": "Some of these results are doubtful; see the notes after them.", "values": {"lines_allowed_by_symmetry": 22, "strongest_line_cm-1": 330, "strongest_line_percent_of_area": 29, "strongest_line_efficiency_1e-9_per_cm_per_sr": 8.1, "total_efficiency_1e-9_per_cm_per_sr": 28, "lines": [{"frequency_cm-1": 48, "symmetry": "E", "area_percent_of_strongest": null, "kinetic_energy_and_motion": "S 56%, Mg 44%"}, {"frequency_cm-1": 48, "symmetry": "E", "area_percent_of_strongest": null, "kinetic_energy_and_motion": "S 57%, Mg 43%"}, {"frequency_cm-1": 78, "symmetry": "E", "area_percent_of_strongest": 3, "kinetic_energy_and_motion": "S 56%, Mg 44%"}, {"frequency_cm-1": 80, "symmetry": "E", "area_percent_of_strongest": "<1", "kinetic_energy_and_motion": "S 56%, Mg 44%"}, {"frequency_cm-1": 89, "symmetry": "E", "area_percent_of_strongest": 8, "kinetic_energy_and_motion": "S 55%, Mg 45%"}, {"frequency_cm-1": 117, "symmetry": "A1", "area_percent_of_strongest": "<1", "kinetic_energy_and_motion": "S 58%, Mg 42%"}, {"frequency_cm-1": 118, "symmetry": "A1", "area_percent_of_strongest": 2, "kinetic_energy_and_motion": "S 58%, Mg 42%"}, {"frequency_cm-1": 218, "symmetry": "A1", "area_percent_of_strongest": "<1", "kinetic_energy_and_motion": "S 61%, Mg 39%"}, {"frequency_cm-1": 220, "symmetry": "A1", "area_percent_of_strongest": 2, "kinetic_energy_and_motion": "S 61%, Mg 39%"}, {"frequency_cm-1": 281, "symmetry": "A1", "area_percent_of_strongest": 1, "kinetic_energy_and_motion": "S 78%, Mg 22%"}, {"frequency_cm-1": 330, "symmetry": "A1", "area_percent_of_strongest": 100, "kinetic_energy_and_motion": "Mg 59%, S 41%; stretches Mg–S"}, {"frequency_cm-1": 332, "symmetry": "E", "area_percent_of_strongest": 13, "kinetic_energy_and_motion": "Mg 55%, S 45%; stretches Mg–S"}, {"frequency_cm-1": 333, "symmetry": "E", "area_percent_of_strongest": 39, "kinetic_energy_and_motion": "Mg 56%, S 44%; stretches Mg–S"}, {"frequency_cm-1": 333, "symmetry": "E", "area_percent_of_strongest": 5, "kinetic_energy_and_motion": "Mg 56%, S 44%; stretches Mg–S"}, {"frequency_cm-1": 335, "symmetry": "E", "area_percent_of_strongest": 76, "kinetic_energy_and_motion": "Mg 56%, S 44%; stretches Mg–S"}, {"frequency_cm-1": 337, "symmetry": "E", "area_percent_of_strongest": 22, "kinetic_energy_and_motion": "Mg 57%, S 43%; stretches Mg–S"}, {"frequency_cm-1": 338, "symmetry": "E", "area_percent_of_strongest": 60, "kinetic_energy_and_motion": "Mg 57%, S 43%; stretches Mg–S"}, {"frequency_cm-1": 341, "symmetry": "A1", "area_percent_of_strongest": 8, "kinetic_energy_and_motion": "Mg 75%, S 25%; stretches Mg–S"}, {"frequency_cm-1": 378, "symmetry": "A1", "area_percent_of_strongest": "<1", "kinetic_energy_and_motion": "Mg 61%, S 39%; stretches Mg–S"}, {"frequency_cm-1": 380, "symmetry": "A1", "area_percent_of_strongest": "<1", "kinetic_energy_and_motion": "Mg 62%, S 38%; stretches Mg–S"}, {"frequency_cm-1": 417, "symmetry": "A1", "area_percent_of_strongest": "<1", "kinetic_energy_and_motion": "Mg 58%, S 42%; stretches Mg–S"}, {"frequency_cm-1": 418, "symmetry": "A1", "area_percent_of_strongest": "<1", "kinetic_energy_and_motion": "Mg 58%, S 42%; stretches Mg–S"}], "optical_modes_by_where_symmetry_allows_them": {"Raman and infrared": "11A1 + 11E"}, "mean_electronic_permittivity": 3.76}, "measured": ["Measured on MgS (rock-salt, Fm-3m): electronic permittivity 5.11."], "structure": {"cell": {"a": 4.011, "c": 58.633}, "sites": [["Mg", "3a", 0, 0, 0], ["Mg", "3a", 0, 0, 0.111], ["Mg", "3a", 0, 0, 0.222], ["Mg", "3a", 0, 0, 0.389], ["Mg", "3a", 0, 0, 0.611], ["Mg", "3a", 0, 0, 0.8334], ["S", "3a", 0, 0, 0.0419], ["S", "3a", 0, 0, 0.1529], ["S", "3a", 0, 0, 0.2639], ["S", "3a", 0, 0, 0.4308], ["S", "3a", 0, 0, 0.6529], ["S", "3a", 0, 0, 0.8751]], "relaxed_in": "r²SCAN", "starting_structure": "a calculated one from the Alexandria database"}, "ground_state": {"method": "r²SCAN", "program": "our DFT code", "energy_above_hull_meV_per_atom": 29, "magnetic_order": "none"}, "repeats": [{"of": "the Raman spectrum", "report": ["Where the record gives no value, any figure that this repeat has for it isn't a value either.", "The force constants were calculated again, by displacements in VASP with r²SCAN, on the first calculation's structure, with no atom relaxed again. The highest mode lies at 418 cm⁻¹. The line at 330 cm⁻¹ moves to 329. Both programs then gave strengths in PBEsol, VASP from the permittivity with the atoms moved along a mode, and VASP's is 0.95 times our DFT code's for the line at 329 cm⁻¹. With the new frequencies, the strongest line is then at 329 cm⁻¹, and has an efficiency of 7.75 × 10⁻⁹ per cm and steradian. VASP repeated the strength of one line alone, and any other line keeps the first calculation's, at its new frequency. Each line's motion is the first calculation's, so a different mixing of the modes of one symmetry would go unseen. A repeated strength is our DFT code's in r²SCAN, scaled by the two programs' ratio in PBEsol, so an error that our DFT code makes only in r²SCAN would go unseen.", "A value that rests on strengths which weren't repeated (here the scattering efficiency of all the Raman lines above 50 cm⁻¹, longitudinal ones aside; the share of the strongest Raman line in the spectrum's area) isn't checked by this."], "run_times": {"this_calculation": ["Our DFT code, PBEsol DFPT Raman tensors and χ⁽²⁾ with their ground state (12 atoms, 16 k-points, 128-point k-mesh for the density and further k-points of its own for the field's response): 1.8 min on 16 vCPUs (Intel Xeon)."]}}], "notes_on_the_results": {"notes": ["Its lines under 50 cm⁻¹ aren't counted among the strongest, in the shares or in the efficiencies. They lie close to the laser's own line, and their areas go nearly as the inverse square of an unsure frequency. As calculated, and in percent of the strongest line above 50 cm⁻¹, those areas are 7 at 48 and under 1 at 48 cm⁻¹.", "The line at 335 cm⁻¹ is 76% as strong as the strongest, so the calculation's error could make them change places.", "In the vibration at 330 cm⁻¹, with the largest move of an atom taken as 0.1 Å, the first-order changes of length include −0.04 to +0.17 Å for Mg–S (2.45 to 2.46 Å long).", "For the three strongest lines above 50 cm⁻¹, the sites with at least 15% of the kinetic energy are: Mg2 (18%), Mg3 (18%) and Mg1 (17%) in the A1 line at 330 cm⁻¹; Mg1 (29%), S5 (23%) and Mg5 (20%) in the E line at 335 cm⁻¹; Mg3 (28%), S6 (21%) and Mg2 (16%) in the E line at 338 cm⁻¹. An element's sites are numbered in the structure's order.", "Polar modes are given at their transverse frequencies, with only the Raman area that is scattered within about 15 cm⁻¹ of those. Their longitudinal and oblique waves scatter at other frequencies, up to 434 cm⁻¹, and are left out of the lines, the total and the shares.", "The remaining notes are on the crystal's structure and ground state.", "The crystal lies 29 meV per atom above another structure of this formula, a measured one (COD 9008672) in space group Fm-3m."]}, "run_times": {"this_property": ["Our DFT code, r²SCAN DFPT Γ-point phonons, permittivity and Born charges with their ground state (12 atoms, 49 k-points, further k-points of its own for the field's response): 16 s on 16 vCPUs (AMD EPYC).", "Our DFT code, r²SCAN DFPT Raman tensors and χ⁽²⁾ with their ground state (12 atoms, 16 k-points, 128-point k-mesh for the density and further k-points of its own for the field's response): 3.1 min on 16 vCPUs (Intel Xeon).", "Together these used 54 vCPU-minutes."]}}